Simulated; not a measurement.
{"property": "capture of carriers at a defect's level", "host": "β-Ga₂O₃", "formula": "Ga2O3", "space_group": "C2/m", "defect": "Mg on a site of Ga next to S on a site of O", "symbol": "Mg_Ga–S_O", "level": "(+3/+2)", "lies_on": "site 1 of O's 3 kinds (3 Ga at a mean 1.91 Å in the crystal) and site 2 of Ga's 2 kinds (6 O at a mean 2.00 Å in the crystal)", "series": ["Capture at the levels of Mg_Ga–S_O in β-Ga₂O₃", "Capture at the (+3/+2) level of Mg_Ga in β-Ga₂O₃, alone and with a neighbouring defect", "Capture at the (+3/+2) level of S_O in β-Ga₂O₃, alone and with a neighbouring defect"], "method": "Every value is calculated by DFT, and not measured, in our plane-wave PAW DFT code. Each is under its method's name: the screened hybrid HSE06; DD-r²SCAN, which is r²SCAN with a share of 1/ε∞ = 0.265 of unscreened exact exchange; the middle-range hybrid HISS; or plain r²SCAN, whose gap is too narrow. The cell has 170 sites, on r²SCAN's lattice, with one mean-value k-point and smooth cutoffs centred on 510 eV (HSE06 and HISS) and 540 eV (DD-r²SCAN and r²SCAN). Each charge's start came from a search of many sites, shapes and spins in r²SCAN and HSE06, on an earlier build. HSE06 relaxed those starts. To find two states that a downhill path joins, one charge's structure is then given the other charge and relaxed. Each method relaxed both states at those spins, and followed each along the line through the minima, with closed shells kept unpolarised. Lower electronic states were searched for at both minima's structures, and not at the other points. The points take a looser SCF tolerance than the default, which moved a test's energy by under 0.2 meV. Where the carrier leaves its orbital on the defect, the difference of the two curves is extended as a straight line. Levels have Kumagai and Oba's correction (Phys. Rev. B 89, 195205), and count from that method's own band edges. The ions beyond the cell are added, as a second vibration that a point charge displaces, to the relaxation energies, Huang–Rhys factors, light, barriers and cross-sections. Cross-sections follow Alkauskas, Yan and Van de Walle (Phys. Rev. B 90, 075202), on each method's anharmonic curves. All take HSE06's electron–phonon coupling with the bands within 26 meV of the edge, uncorrected for the cell's charge, and a point charge's Sommerfeld factor at HSE06's harmonic mean mass. That analysis is by our own code. There is no spin–orbit coupling, dispersion term, vibrational entropy or narrowing of the gap by vibrations.", "lab_check": {"result": "This kind missed most of the marks that were set before it was compared with measurements. Only its levels passed. The figures are HSE06's, mostly for Si, Ge and GaN, and no gate oxide or silicon nitride was checked.", "levels": "Passed in HSE06 and DD-r²SCAN, and missed in the other two. 55 of 57 were found, and missed by 0.13 eV on average (10% of the gap), and by up to 0.67. DD-r²SCAN's missed by 0.13, HISS's by 0.18 and r²SCAN's by 0.28. Differences within a host missed by 0.14 eV, which is 90% of their mean size, though those over 0.2 eV had the right sign in 93% of pairs. The only three in oxides (Ga₂O₃ and ZnO) were all about 0.4 eV too shallow (34 to 71% of their depth). HSE06's gaps of GaN and AlN are 8% too narrow, and the other hybrids' 5 to 16% too wide. Oxides' gaps may be further off.", "relaxation_energies": "Missed. 20 were too large by 0.17 eV on average (53% of the measured mean), as an offset and not a factor, and the other hybrids' were larger still. In GaN about 0.07 eV of that comes from how the measured ones are defined. Changes within a host were good to 28%, and those over 0.1 eV had the right sign in 96% of pairs. Ten phonon energies were 37% too low, largely as they leave out the ions beyond the cell.", "light": "Missed. All 16 energies were too low, by 0.45 eV on average (17%; DD-r²SCAN's missed by 12% and HISS's by 11%) and by up to 1.3 in ZnO, though changes over 0.2 eV within a host all had the right sign. Ten widths in GaN were within 11% on average, but their order was unreliable.", "cross_sections": "Missed badly. 30 of 44 got a value. The 16 that release under three times their relaxation energy were off by a median factor of 10, and by up to 10⁵. The other 14 were off by a median factor of about 6,000, and by up to 10¹⁰ or more, nearly all too low, as were all 7 at attractive centres.", "barriers": "Missed. The cross-sections' own had a value for only 11, which missed by 0.02 eV on average, or as much as their size. Of the 16 classical barriers on the curves, 8 were under 0.1 eV, and the rest were 0.12 to 2.3 eV. So a high barrier or a small cross-section here doesn't show that the real capture is slow."}, "known_error": "A random sample, of 69 levels of 25 defects, was repeated in HSE06 in a cell about twice as large, at one k-point. In gaps over 2 eV the levels moved by 0.3% of the gap on average, the relaxation energies by 1.5% of their mean and the barriers by 5% of theirs. In narrower gaps those were 1.3%, 7% and 27%, the last mostly in a few cases. Cross-sections typically moved under twofold, but at worst by over 10⁵ (in Ge). By the later, fuller set of those repeats, about one in nine distances between the minima, and one in seven Huang–Rhys factors, moved by 10% or more. Searching 26 crossings in all coordinates changed their barriers by about 20% of their mean, and lowered 5 by over 0.1 eV. In a small cell, VASP's HSE06 repeated 172 sums of the two relaxation energies to 0.3% of their mean in the wider gaps, and to 0.5% in the narrower. In one more it ended in another electronic state, and was 55% higher. A barrier that rests on an extended curve is rough. Searching 61 defects again, with three times the random moves, found a lower state at 7 of their 183 stable charges (4%).", "definitions": "Q is the mass-weighted distance along the straight line from the higher charge's minimum (x = 0) to the lower's (x = 1). A charge's relaxation energy is its energy at the other's structure above its own minimum. Its phonon energy is from the cell's curvature along Q about that minimum, and its Huang–Rhys factor counts the phonons in its relaxation. A barrier on the curves is the least classical energy at which the two states meet, with the carrier at its band's edge. Tunnelling or a crossing off the line can make a real activation energy far lower, and a repulsive centre's field adds to it. Marcus's is (released − λ)²/4λ, for the mean relaxation energy λ, where the two are within twofold. A capture is inverted if it releases more than the final charge's relaxation energy. Light's energies are vertical ones, between the level and that band's edge. They're given where they lie in the gap and both charges keep the carrier on the defect, and don't show that it glows. A width is at half height, for a Gaussian. It takes one vibration along the line for all those in the cell, and so is narrower than they would give wherever soft and stiff ones both take part. A cross-section is for direct capture by many phonons alone, into one final structure, and is the coefficient over √(3kT/m), with the density-of-states mass. It leaves out capture through excited or hydrogen-like states, other vibrations, Auger capture and light, so a real one can be far larger. The carrier is taken to be in its band, though many oxides trap holes by themselves. A host's atom between the sites, with an empty site beside it, has sometimes just swung aside by about 1 Å, with its bonds whole. A small v is a vacancy.", "notes_with_values_in_HSE06_unless_they_name_another_method": ["In this host HSE06 traps a hole with no defect, about 0.24 eV from its band's edge. So a defect binds one only by as much as its level is deeper than that.", "Some of these results are doubtful; see the notes after them."], "band_gap_eV": {"HSE06": 4.21, "DD-r²SCAN": 5.54, "HISS": 5.39, "r²SCAN": 3.02}, "level_above_valence_band_eV": {"HSE06": 2.62, "DD-r²SCAN": 3.27, "HISS": 3.37, "r²SCAN": 1.53}, "distance_between_the_minima_u½Å": {"HSE06": 4.52, "DD-r²SCAN": 4.59, "HISS": 4.79, "r²SCAN": 4.47}, "longest_move_of_an_atom_Å": {"HSE06": 0.51, "DD-r²SCAN": 0.54, "HISS": 0.56, "r²SCAN": 0.49}, "part_of_each_relaxation_energy_from_ions_beyond_the_cell_eV": 0.3, "states": [{"charge": 3, "net_spin_μB": 0, "structure_in_HSE06": "One Mg lies 0.48 Å from a 6-fold site of Ga, with 5 O at 1.93 to 2.23 Å and 1 S at 2.50 Å. One S lies between the sites, with 2 O at 1.58 Å, 1 Ga at 2.37 Å and 1 Mg at 2.50 Å. A 3-fold site of O is empty, 2.31 Å from the Mg and 1.30 Å from the S. Those two atoms are 2.50 Å apart. Of the host's other atoms, these have drawn apart: Ga–O from 1.94 to 2.64 Å and Ga–O from 1.94 to 2.91 Å.", "relaxation_energy_eV": {"HSE06": 2.9, "DD-r²SCAN": 3.1, "HISS": 3.36, "r²SCAN": 2.39}, "phonon_energy_meV": {"HSE06": 49, "DD-r²SCAN": 51, "HISS": 51, "r²SCAN": 48}, "Huang_Rhys_factor": {"HSE06": 57.0, "DD-r²SCAN": 59.0, "HISS": 64.0, "r²SCAN": 47.0}}, {"charge": 2, "net_spin_μB": 1, "structure_in_HSE06": "One Mg lies 0.47 Å from a 6-fold site of Ga, with 5 O at 1.93 to 2.15 Å and 1 S at 2.47 Å. One S lies between the sites, with 1 O at 1.62 Å, 1 Ga at 2.29 Å and 1 Mg at 2.47 Å. A 3-fold site of O is empty, 2.31 Å from the Mg and 1.00 Å from the S. Those two atoms are 2.47 Å apart. Of the host's other atoms, these have drawn apart: Ga–O from 1.94 to 3.07 Å.", "relaxation_is_a_rough_one_from_an_extended_curve_in": "HSE06, DD-r²SCAN, HISS and r²SCAN", "relaxation_energy_eV": {"HSE06": 2.63, "DD-r²SCAN": 2.63, "HISS": 2.71, "r²SCAN": 2.48}, "phonon_energy_meV": {"HSE06": 33, "DD-r²SCAN": 34, "HISS": 33, "r²SCAN": 32}, "Huang_Rhys_factor": {"HSE06": 74.0, "DD-r²SCAN": 73.0, "HISS": 76.0, "r²SCAN": 72.0}}], "electron_capture": {"reaction": "Mg_Ga–S_O(+3) + e⁻ → Mg_Ga–S_O(+2)", "centre": "attractive", "energy_released_eV": {"HSE06": 1.59, "DD-r²SCAN": 2.28, "HISS": 2.02, "r²SCAN": 1.49}, "barrier_rests_on_an_extended_curve_in": "HSE06, DD-r²SCAN, HISS and r²SCAN", "barrier_on_the_curves_eV": {"DD-r²SCAN": 0.02, "HISS": 0.08}, "Marcus's_barrier_eV": {"HSE06": 0.13, "DD-r²SCAN": 0.03, "HISS": 0.08, "r²SCAN": 0.09}, "absorbed_light_that_frees_the_carrier_eV": {"DD-r²SCAN": 5.38, "HISS": 5.38}, "doubts_on_the_cross_section": "The coupling along the line is very weak, as it is where symmetry forbids it, so other vibrations, or a band just past the edge, may carry the capture. An attractive centre often captures much faster through its hydrogen-like states.", "direct_multiphonon_cross_section_at_300_K_cm²": {"HSE06": 1.1e-17, "DD-r²SCAN": 1.3e-15, "HISS": 1.8e-16, "r²SCAN": 1.2e-17}, "its_range_among_the_hybrids_in_decades": 2.1, "in_HSE06": {"coupling_eV_per_u½Å": 0.0024, "coupling_taken_at": "Mg_Ga–S_O(+2)", "Sommerfeld_factor_at_300_K": 23.0, "coefficient_at_300_K_cm³_per_s": 2.4e-10, "cross_section_cm²": {"150 K": 3.1e-18, "450 K": 2.5e-17}, "its_activation_energy_near_300_K_eV": 0.06}}, "hole_capture": {"reaction": "Mg_Ga–S_O(+2) + h⁺ → Mg_Ga–S_O(+3)", "centre": "repulsive", "energy_released_eV": {"HSE06": 2.62, "DD-r²SCAN": 3.27, "HISS": 3.37, "r²SCAN": 1.53}, "barrier_on_the_curves_eV": {"HSE06": 0.01, "DD-r²SCAN": 0.0, "HISS": 0.0}, "Marcus's_barrier_eV": {"HSE06": 0.0, "DD-r²SCAN": 0.01, "HISS": 0.01, "r²SCAN": 0.08}, "emitted_light_eV": {"DD-r²SCAN": 0.16}, "no_cross_section": "No usable electron–phonon coupling was obtained."}, "agreement_between_methods": {"the_level_lies": {"in the gap's upper half": "HSE06, DD-r²SCAN, HISS and r²SCAN"}, "the_lower_barrier_on_the_curves_is": {"the hole's": "HSE06 and HISS", "neither, within 0.05 eV or both too high": "DD-r²SCAN and r²SCAN"}, "the_electron's_capture_is": {"not inverted": "HSE06, DD-r²SCAN, HISS and r²SCAN"}, "the_hole's_capture_is": {"not inverted": "HSE06 and r²SCAN", "inverted": "DD-r²SCAN and HISS"}, "range_of_λ_among_the_hybrids_as_percent_of_its_mean": 9}, "atoms_in_HSE06": {"orbital_that_takes_the_carrier": "By Löwdin's projections at x = 0.4 and one k-point, which can make like atoms differ, it has 46% on S1 (mostly p), 24% on O1 (mostly p) and 6% on O2 (mostly p), and 2% on the half of the atoms that is furthest from the defect.", "bonds_and_near_distances_that_change_most_Å_from_+3_to_+2": ["S1–O1 1.582 → 2.233", "Ga6–O1 2.637 → 2.019", "Ga5–O1 2.256 → 2.008", "Ga6–O7 1.918 → 2.031", "Ga3–O1 2.025 → 1.923", "Ga4–S1 2.831 → 2.933"], "columns": "atom | place at x = 0, in Å from the defect's middle | move to x = 1, in Å | moments at x = 0 and 1, in μB | Bader charges likewise", "nearest_atoms": ["Mg1 | -0.57 0.72 1.24 | -0.02 0.01 -0.02 | 0.00 0.02 | 1.75 1.74", "S1 | 0.61 0.14 -0.89 | -0.10 -0.28 0.07 | 0.00 0.49 | 1.23 0.41", "O1 | 2.12 0.39 -1.25 | 0.34 0.24 -0.30 | 0.00 0.27 | -1.33 -1.19", "O2 | 0.07 1.62 -0.70 | 0.02 -0.20 0.03 | 0.00 0.08 | -1.33 -1.29", "O3 | -0.58 2.35 2.28 | -0.01 0.00 -0.01 | 0.00 0.00 | -1.41 -1.41", "O4 | -2.29 0.64 0.37 | -0.04 0.02 0.02 | 0.00 0.01 | -1.40 -1.40", "O5 | -0.57 -0.97 2.26 | 0.00 0.00 -0.01 | 0.00 0.01 | -1.41 -1.41", "O6 | 1.51 0.70 1.63 | 0.02 0.01 -0.05 | 0.00 0.00 | -1.38 -1.38", "Ga1 | -0.45 -2.54 1.06 | -0.01 0.01 -0.01 | 0.00 0.01 | 2.01 2.01", "Ga2 | -0.63 -0.81 -2.67 | -0.02 -0.05 0.01 | 0.00 0.02 | 1.89 1.88", "Ga3 | 2.98 0.65 0.56 | -0.08 0.03 -0.25 | 0.00 0.01 | 1.97 1.97", "Ga4 | -0.61 2.18 -2.42 | 0.04 -0.07 0.07 | 0.00 0.00 | 1.99 1.98", "Ga5 | 2.79 -0.99 -2.91 | 0.00 0.10 0.07 | 0.00 0.00 | 2.05 2.06", "Ga6 | 2.77 2.30 -2.94 | -0.03 -0.11 0.15 | 0.00 0.01 | 2.04 2.05", "O7 | 2.89 3.72 -4.23 | 0.00 -0.03 0.06 | 0.00 0.00 | -1.35 -1.34"]}, "curves_in_HSE06": {"columns": "x | Q in u½Å | the cell's energy in eV above its own minimum, of Mg_Ga–S_O(+3) | of Mg_Ga–S_O(+2). Brackets mark a point that the curve leaves out, as one charge's electrons are changing their state there or before it, and a dash one that wasn't obtained.", "points": ["-0.54 | -2.42 | 2.632 | (4.039)", "-0.41 | -1.87 | 1.434 | (2.843)", "-0.29 | -1.31 | 0.632 | (2.042)", "-0.18 | -0.81 | 0.216 | (1.624)", "0.00 | 0.00 | 0.000 | (1.394)", "0.20 | 0.90 | 0.192 | (1.345)", "0.40 | 1.81 | 0.650 | 0.853", "0.60 | 2.71 | 1.249 | 0.395", "0.80 | 3.61 | 1.916 | 0.102", "1.00 | 4.52 | 2.606 | 0.000", "1.24 | 5.58 | 3.417 | 0.159", "1.45 | 6.56 | (4.198) | 0.643", "1.64 | 7.41 | (5.102) | 1.462", "1.81 | 8.18 | – | 2.669"]}, "host_crystal": {"primitive_cell_Å": ["0.0000 3.0398 0.0000", "-1.3888 0.0000 5.6410", "6.1283 -1.5199 0.0022"], "supercell_matrix": [[-2, -2, -1], [-4, 1, 0], [1, -1, -2]], "nearest_image_Å": 12.6, "means_over_directions_in_r²SCAN": {"optical_permittivity": 3.78, "static_permittivity": 11.0, "mean_longitudinal_optical_phonon_meV": 80}, "masses_of_one_band_and_valley_in_HSE06": {"electron": {"density_of_states": 0.27, "harmonic_mean": 0.27}, "hole": {"density_of_states": 3.7, "harmonic_mean": 3.6}}}, "notes_on_the_results": {"notes_with_values_in_HSE06_unless_they_name_another_method": ["In Mg_Ga–S_O(+3), S has left its site.", "This Mg_Ga–S_O(+2) lies 0.02 eV above the lowest that was found at that charge. The level between the two charges' lowest states is at 2.60 eV from the valence band's edge.", "Mg_Ga–S_O(+2) is never the lowest charge (a negative U), by at least 0.87 eV: +3 and +1 are equal at 1.73 eV from the valence band's edge."]}, "run_times": ["HSE06 relaxation and search for lower electronic states in our DFT code, 3 runs (170 atoms): 22 to 41 s each on one H100.", "HSE06 in our DFT code: both charges' relaxations, the points of both curves, and the searches for lower electronic states (170 atoms): 217 s on one H100.", "HSE06 relaxation of the perfect supercell, and band edges in the primitive cell, in our DFT code (170 atoms): 19 s on one H200.", "HSE06 electron–phonon couplings with the band edges in our DFT code (170 atoms): 113 s on one H100.", "DD-r²SCAN in our DFT code: both charges' relaxations, the points of both curves, and the searches for lower electronic states (170 atoms): 324 s on one H100.", "DD-r²SCAN relaxation of the perfect supercell, and band edges in the primitive cell, in our DFT code (170 atoms): 17 s on one H200.", "HISS in our DFT code: both charges' relaxations, the points of both curves, and the searches for lower electronic states (170 atoms): 394 s on one H100.", "HISS relaxation of the perfect supercell, and band edges in the primitive cell, in our DFT code (170 atoms): 51 s on one H200.", "r²SCAN in our DFT code: both charges' relaxations, the points of both curves, and the searches for lower electronic states (170 atoms): 1,261 s on 32 vCPUs (AMD EPYC 9755).", "r²SCAN relaxation of the perfect supercell, and band edges in the primitive cell, in our DFT code (170 atoms): 20 s on 32 vCPUs (AMD EPYC)."]}